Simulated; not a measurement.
{"formula": "Co", "space_group": "P6_3/mmc", "property": "thermal expansion", "method": {"name": "the quasi-harmonic approximation to first order (Grüneisen's relation), by finite displacements in r²SCAN", "program": "The DFT code for the forces and stresses, with our own scripts for the phonons and their sums", "known_error": "In our test of r²SCAN on 24 metals, mostly elements, the mean coefficient near 300 K was typically 10% from the measured one, and nine in ten were within 27%, while along an axis r²SCAN and PBEsol differed by up to 7 × 10⁻⁶/K in seven metals, and by 17 in a layered one."}, "notes": ["The phonons are frozen waves at 4 special wavevectors, in supercells of up to 8 atoms, with the crystal pulled and pushed by up to 0.8%.", "The wavevectors were chosen by the learned potential PET-OMat, which gives 15.9 × 10⁻⁶/K for the mean coefficient, on a structure that the potential relaxed and DFT didn't. In our tests such a set typically missed a denser one's mean coefficient by 1%, and one time in ten by 4%, and an axis by three times as much.", "The modes and the stiffness are kept as at 0 K, so above 300 K a real crystal's coefficient usually rises further than these do.", "The full quasi-harmonic approximation, which lets the crystal soften as it swells, is no surer than the first order. Here it takes each frequency as a straight line in the strain, which raised its value by 1 to 8% in our test on seven cubic crystals.", "In our test, a finer set of wavevectors typically moved the Grüneisen parameter of a group of modes by under 0.1, but by up to 0.4, and its mean frequency by up to 6%.", "In a metal the axes are much less sure than their mean.", "Left out are defects, melting and other changes of phase, and any anharmonicity beyond the modes' shift with strain.", "The spins are held in their order of 0 K at every temperature, so the change of volume as that order is lost, as in Invar, is left out too, as is their heat capacity.", "In our test the first-order coefficient in plain r²SCAN was 15% too low for Ti, and 11% for Cu.", "Heat's excitation of an ion's low-lying d or f levels isn't calculated, so where such levels are unequally filled the axes can be far off.", "In our test of r²SCAN on magnetic metals, the mean coefficient was 1% too high for Fe, 18% too high for Co, 19% too low for Ni (against values from memory), and 2.4 times the measured one for Cr, which is near its Néel point.", "The electrons are smeared by 0.25 eV, which weakens any anomaly that comes from the Fermi surface.", "A mean coefficient is over the directions, and at one temperature unless a range is named. The bulk moduli are Reuss's bound. Those at 0 and 300 K are the static lattice's at those temperatures' volumes, so they have only the softening that comes from swelling. The modes are grouped by frequency, and their Grüneisen parameters are weighted by heat capacity. Those, the thermal pressures and any compliances are at the volume of 0 K with zero-point motion, and the mean coefficient is the thermal pressure over three times the modulus there.", "The remaining notes are on the crystal's structure and ground state.", "A real form can lie above another if it is made at high pressure or temperature. DFT can also misrank two forms, as r²SCAN puts rutile above anatase, and hcp Co above bcc.", "r²SCAN can give a metal moments that are too large, or that the real one lacks, and can choose the wrong order."], "caution": "Some of these results are doubtful; see the notes after them.", "values": {"mean_linear_expansion_at_300_K_1e-6_per_K": 15.4, "expansion_by_axis_at_300_K_1e-6_per_K": {"a": 12.4, "b": 12.4, "c": 22}, "thermal_pressure_by_axis_at_300_K_MPa_per_K": {"a": 9.6, "b": 9.6, "c": 11.4}, "compliances_at_0_K_per_TPa": {"S11 + S12": 2.08, "S13": -0.68, "S33": 3.03}, "mean_linear_expansion_by_temperature_1e-6_per_K": {"100 K": 9.3, "200 K": 14.1, "300 K": 15.4, "400 K": 16.0, "500 K": 16.3, "700 K": 16.6, "1000 K": null, "1300 K": null}, "mean_linear_expansion_from_300_to_1000_K_1e-6_per_K": null, "fully_quasi_harmonic_expansion_at_300_K_1e-6_per_K": 17.4, "electrons_part_of_expansion_1e-6_per_K": 0.2, "mean_gruneisen_parameter_at_300_K": 2.8, "mean_frequency_by_third_of_the_modes_cm-1": {"lowest": 125, "middle": 195, "highest": 253}, "gruneisen_parameter_by_third_of_the_modes": {"lowest": 3.0, "middle": 2.9, "highest": 2.7}, "part_of_mean_expansion_by_third_of_the_modes_1e-6_per_K": {"lowest": 5.5, "middle": 5.1, "highest": 4.6}, "thermal_pressure_at_300_K_MPa_per_K": 10.3, "zero_point_swelling_percent_of_volume": 0.66, "volume_at_300_K_Å3_per_atom": 10.79, "density_at_300_K_g_per_cm3": 9.07, "static_bulk_modulus_GPa": 229, "bulk_modulus_at_0_K_GPa": 223, "bulk_modulus_at_300_K_GPa": 214, "heat_capacity_at_constant_pressure_at_300_K_J_per_K_mol_atoms": 24.6, "specific_heat_at_300_K_J_per_g_K": 0.418, "electrons_part_of_heat_capacity_J_per_K_mol_atoms": 0.6}, "measured": ["The measured bulk modulus is 190 GPa, at room temperature, from the elastic constants (assessed by Steinle-Neumann et al., arXiv:cond-mat/9904431, 1999).", "The measured heat capacity is 24.8 J/(K·mol of atoms), at 298 K, from a thermochemical table (quoted by the CRC Handbook of Chemistry and Physics, 2000).", "The measured linear thermal expansion is 13 × 10⁻⁶/K, at 298 K (quoted by Wikipedia).", "The measured Grüneisen parameter is 2, from expansion, compressibility and heat capacity (assessed by Murali et al., arXiv:1504.03537, 2015).", "A measured heat capacity also includes any share of the spins.", "Measured: Grüneisen parameter 1.87 (derived from expansion, compressibility and heat capacity).", "Measured: Grüneisen parameter 1.87 (expansion).", "Measured: bulk modulus 191.4 GPa (isothermal).", "Measured: bulk modulus 191.4 GPa (300 K).", "Measured: density 8.9 g/cm³ (hexagonal, 298 K).", "Measured: heat capacity 24.8 J/(mol K) (hexagonal, 293 K).", "Measured: heat capacity 25.6 J/(mol K) (273 to 373 K).", "Measured: linear thermal expansion coefficient 12.3 10⁻⁶/K (hcp).", "Measured: linear thermal expansion coefficient 12 10⁻⁶/K (hexagonal, in the basal plane, 298 K, measured at 60 C, reduced to room temperature).", "Measured: linear thermal expansion coefficient 14 10⁻⁶/K (hcp (A3), along c).", "Measured: linear thermal expansion coefficient 12 10⁻⁶/K (273 to 373 K).", "Measured: linear thermal expansion coefficient 12 10⁻⁶/K (hexagonal, in the basal plane, 298 K).", "Measured: linear thermal expansion coefficient 13.36 10⁻⁶/K (313 K).", "Measured: volume 11.08 Å³/atom (diffraction).", "Measured: volume 11.07 Å³/atom (diffraction)."], "structure": {"cell": {"a": 2.471, "c": 4.018}, "sites": [["Co", "2c", "1/3", "2/3", 0.25]], "relaxed_in": "r²SCAN", "starting_structure": "a measured one from the Crystallography Open Database"}, "ground_state": {"method": "r²SCAN", "program": "dft", "energy_above_hull_meV_per_atom": 34, "magnetic_order": "ferromagnetic"}, "notes_on_the_results": {"notes": ["By 1000 K its length along an axis has changed by over 1.7%, beyond which this first-order theory isn't trusted. At face value, and if the crystal stays solid, its mean coefficients in 10⁻⁶/K are 17.0 at 1000 K, 17.2 at 1300 K and an average of 16.5 from 300 to 1000 K, none of which is counted as a result.", "No mode at these wavevectors has a negative Grüneisen parameter.", "In DFT the crystal passes our test of stability at the wavevectors that give these numbers, near the volume that zero-point motion gives it. It is stable throughout the zone in the learned potential PET-OMat, on a structure that the potential relaxed and DFT didn't.", "Its harmonic spectrum, by frozen waves, has a mode of 279i cm⁻¹ at Γ, so the crystal may distort at 0 K, and all of this is for the undistorted structure. r²SCAN can invent an imaginary mode in a magnetic metal: in our test it gave a stable ferromagnet (hcp Co) a large one, in two programs. In those waves only one wavevector has an imaginary mode, as in that test, so it may well be invented.", "The remaining notes are on the crystal's structure and ground state.", "The crystal lies 34 meV per atom above another structure of this formula, one from the Materials Project in space group Im-3m."]}, "run_times": {"this_property": ["The learned potential PET-OMat, relaxation, and quasi-harmonic phonons in supercells (2-atom unit cell): 14 s on 4 vCPUs (AMD EPYC).", "r²SCAN single point, 10 runs (2 atoms, 12,393 k-points, spin-polarised): 26 to 79 s each on 4 vCPUs (Intel Xeon), summing to 7.4 min.", "r²SCAN single point, 24 runs (8 atoms, spin-polarised): from 46 s (308 k-points) to 3.3 min (336 k-points) on 16 vCPUs (Intel Xeon), summing to 38 min.", "Together these used 11 vCPU-hours."]}}